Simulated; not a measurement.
{"formula": "Mn(SO4)2·2H2O", "space_group": "P-1", "property": "electric field gradients and quadrupole couplings", "method": {"name": "r²SCAN+U+rVV10 (U = 1.7 eV on Mn)", "program": "dft", "known_error": "In our tests on 74 crystals, none a known magnet or with a U, 83 quadrupole couplings lay typically 10% from the measured ones, but small ones can be far off, and in four salts with nearly degenerate d orbitals Fe's Mössbauer splittings were mostly 1.6 to 3 times too large."}, "notes": ["The gradients are for atoms at rest. Vzz is the tensor's principal value of largest size. A coupling is the size of eQVzz/h, for the isotope's tabulated quadrupole moment Q (Stone, IAEA, INDC(NDS)-0833, 2021). A site's number counts its element's sites in the structure's order.", "The gradients are those of the magnetic state, whose order, uneven filling of the orbitals or slight distortion can give a site a gradient or an asymmetry that the structure's symmetry forbids. Where it makes a site's atoms differ, the largest is given. An NQR line leaves out the hyperfine field of that order, which would split it.", "Our tests had no ²H. Where water or a CH₃, NH₃ or NH₄ group turns, a measured coupling is an average, and can be far smaller.", "The remaining notes are on the crystal's structure and ground state.", "In our tests on oxides, the gap in r²SCAN with a U missed measured ones by 0.5 eV on average, and was about as often too wide as too narrow.", "r²SCAN+U+rVV10 can choose the wrong magnetic order, or give one to a crystal that really has none."], "caution": "Some of these results are doubtful; see the notes after them.", "structure": {"cell": {"a": 5.369, "b": 7.218, "c": 9.688, "alpha": 68.57, "beta": 83.7, "gamma": 71.63}, "sites": [["Mn", "2i", 0.0171, 0.488, 0.2526], ["H", "2i", 0.2465, 0.1697, 0.9153], ["H", "2i", 0.2898, 0.1811, 0.7451], ["H", "2i", 0.2805, 0.1008, 0.3641], ["H", "2i", 0.4231, 0.2249, 0.2249], ["S", "2i", 0.1295, 0.7441, 0.4172], ["S", "2i", 0.1496, 0.7396, 0.9242], ["O", "2i", 0.1075, 0.1127, 0.0808], ["O", "2i", 0.1385, 0.1234, 0.609], ["O", "2i", 0.1566, 0.5665, 0.5668], ["O", "2i", 0.1835, 0.6495, 0.8022], ["O", "2i", 0.1823, 0.5507, 0.0669], ["O", "2i", 0.2117, 0.6291, 0.3076], ["O", "2i", 0.2714, 0.2602, 0.8118], ["O", "2i", 0.3253, 0.8456, 0.4102], ["O", "2i", 0.3081, 0.2396, 0.3108], ["O", "2i", 0.3694, 0.8212, 0.909]], "relaxed_in": "r²SCAN+U+rVV10 (U = 1.7 eV on Mn)", "starting_structure": "a calculated one from the Alexandria database"}, "values": {"sites": {"Mn": {"Vzz_1e21_V_per_m2": 1.66, "asymmetry": 0.81, "Vzz_axis": "towards a neighbouring O", "isotope": "55Mn", "quadrupole_coupling_size_MHz": 13.2, "highest_NQR_line_MHz": 3.61}, "H1": {"Vzz_1e21_V_per_m2": 2.81, "asymmetry": 0.12, "isotope": "2H", "quadrupole_coupling_size_MHz": 0.194, "highest_NQR_line_MHz": 0.152}, "H2": {"Vzz_1e21_V_per_m2": 3.26, "asymmetry": 0.12, "isotope": "2H", "quadrupole_coupling_size_MHz": 0.225, "highest_NQR_line_MHz": 0.175}, "H3": {"Vzz_1e21_V_per_m2": 2.94, "asymmetry": 0.14, "isotope": "2H", "quadrupole_coupling_size_MHz": 0.203, "highest_NQR_line_MHz": 0.159}, "H4": {"Vzz_1e21_V_per_m2": 2.83, "asymmetry": 0.15, "isotope": "2H", "quadrupole_coupling_size_MHz": 0.196, "highest_NQR_line_MHz": 0.154}, "S1": {"Vzz_1e21_V_per_m2": -4.86, "asymmetry": 0.66, "isotope": "33S", "quadrupole_coupling_size_MHz": 8.16, "highest_NQR_line_MHz": 4.36}, "S2": {"Vzz_1e21_V_per_m2": -4.73, "asymmetry": 0.71, "isotope": "33S", "quadrupole_coupling_size_MHz": 7.94, "highest_NQR_line_MHz": 4.29}, "O1": {"Vzz_1e21_V_per_m2": 12.4, "asymmetry": 0.17, "isotope": "17O", "quadrupole_coupling_size_MHz": 7.69, "highest_NQR_line_MHz": 2.29}, "O2": {"Vzz_1e21_V_per_m2": 12.2, "asymmetry": 0.18, "isotope": "17O", "quadrupole_coupling_size_MHz": 7.57, "highest_NQR_line_MHz": 2.26}, "O3": {"Vzz_1e21_V_per_m2": 15.0, "asymmetry": 0.49, "isotope": "17O", "quadrupole_coupling_size_MHz": 9.26, "highest_NQR_line_MHz": 2.66}, "O4": {"Vzz_1e21_V_per_m2": 14.2, "asymmetry": 0.43, "isotope": "17O", "quadrupole_coupling_size_MHz": 8.78, "highest_NQR_line_MHz": 2.55}, "O5": {"Vzz_1e21_V_per_m2": 14.9, "asymmetry": 0.43, "isotope": "17O", "quadrupole_coupling_size_MHz": 9.21, "highest_NQR_line_MHz": 2.67}, "O6": {"Vzz_1e21_V_per_m2": 13.9, "asymmetry": 0.56, "isotope": "17O", "quadrupole_coupling_size_MHz": 8.62, "highest_NQR_line_MHz": 2.45}, "O7": {"Vzz_1e21_V_per_m2": -12.5, "asymmetry": 0.42, "isotope": "17O", "quadrupole_coupling_size_MHz": 7.73, "highest_NQR_line_MHz": 2.25}, "O8": {"Vzz_1e21_V_per_m2": 12.5, "asymmetry": 0.15, "isotope": "17O", "quadrupole_coupling_size_MHz": 7.75, "highest_NQR_line_MHz": 2.31}, "O9": {"Vzz_1e21_V_per_m2": -13.4, "asymmetry": 0.26, "isotope": "17O", "quadrupole_coupling_size_MHz": 8.27, "highest_NQR_line_MHz": 2.45}, "O10": {"Vzz_1e21_V_per_m2": 12.6, "asymmetry": 0.2, "isotope": "17O", "quadrupole_coupling_size_MHz": 7.79, "highest_NQR_line_MHz": 2.32}}}, "ground_state": {"method": "r²SCAN+U+rVV10", "program": "dft", "energy_above_hull_meV_per_atom": 16, "magnetic_order": "ferromagnetic", "kind_of_order_is_decided_in_this_method": false}, "notes_on_the_results": {"notes": ["By Löwdin's projections, Mn's d orbitals hold 4.89 electrons, and dxy + dx²−y² − (dxz + dyz)/2 − dz² is +0.05, with z along the axis of Vzz. These counts move charge from anions to cations, so they compare only between sites with like neighbours, and to about 0.03 electron. A positive imbalance makes Vzz more positive, but uneven p orbitals, which aren't counted, often outweigh it.", "Where the asymmetry is near 1, Vzz's sign and axis say little.", "The remaining notes are on the crystal's structure and ground state.", "The magnetic order is undecided, since the lowest states are too close to rank with confidence."]}, "run_times": {"this_property": ["r²SCAN+U+rVV10 single point with electric field gradients (34 atoms, 160 k-points, spin-polarised): 2.0 min on 16 vCPUs (Intel Xeon).", "r²SCAN+U+rVV10 single point (34 atoms, 160 k-points, spin-polarised): 2.8 min on 16 vCPUs (Intel Xeon).", "Together these used 75 vCPU-minutes."]}}